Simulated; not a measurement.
{"formula": "BaNiSi3", "space_group": "Cmcm", "property": "relaxed structure and formation energy", "method": {"name": "r²SCAN", "program": "dft", "known_error": "On alloys and other crystals with few anions or none in our tests, it missed measured formation enthalpies by 0.05 eV per atom and volumes by 1.5% on average. Its competing phases and elements may have used any of our builds. Put on one zero, their energies agreed within 0.13 meV per atom in nine of ten, but about one magnetic run in fifty ended in another state."}, "notes": ["A learned potential took the relaxation's first steps, and DFT finished it. No distortion of lower symmetry was looked for, except any that an order of spins or orbitals brings, so the crystal may be unstable against one.", "The hull is built from a list of measured and predicted phases of these elements, in the same method. Most of those were relaxed by a learned potential and then loosely by DFT, which in a few left the potential's cell as it was.", "In our tests the cohesive energies of 22 transition metals missed by 0.4 eV per atom on average, and a compound carries its elements' errors in proportion.", "The states at the Fermi level are averaged over about 0.1 eV.", "A label such as Si1 counts that element's sites, in the structure's order.", "The formation energy is relative to bcc Ba, ferromagnetic fcc Ni and diamond Si."], "values": {"formation_energy_eV_per_atom": -0.378, "energy_above_hull_meV_per_atom": 92, "cohesive_energy_eV_per_atom": 4.52, "band_gap_eV": 0.0, "states_at_fermi_level_per_eV_per_atom": 0.37, "unenhanced_sommerfeld_coefficient_mJ_per_K2_per_mol_of_atoms": 0.87, "density_g_per_cm3": 5.0, "volume_Å3_per_atom": 18.61, "magnetic_order": "none", "dimensions_of_bonding": 3, "is_polar": false, "nearest_neighbours_Å": {"Ni–Si": 2.33, "Ba–Si": 3.25}, "neighbours": {"Ba": "13 Si at 3.25 to 3.64 Å and 4 Ni (2 at 3.28 and 2 at 3.39 Å)", "Ni": "5 Si (4 at 2.33 and 1 at 2.59 Å) and 4 Ba (2 at 3.28 and 2 at 3.39 Å)", "Si1": "1 Ni at 2.59 Å, 4 Si at 2.63 Å and 5 Ba (2 at 3.25, 2 at 3.34 and 1 at 3.64 Å)", "Si2": "2 Ni at 2.33 Å (111° apart), 3 Si (2 at 2.63 and 1 at 2.65 Å) and 4 Ba (2 at 3.31 and 2 at 3.32 Å) [2 more Si at 3.05 Å]"}, "shortest_distances_of_other_pairs_Å": {"Ni–Ni": 3.82}, "lowest_mixture_of_other_formulas": [{"formula": "BaNiSi2", "space_group": "Pmmn", "share_of_atoms": 0.4, "formation_energy_eV_per_atom": -0.57, "structure_is_from": "Alexandria"}, {"formula": "BaSi2", "space_group": "Pnma", "share_of_atoms": 0.3, "formation_energy_eV_per_atom": -0.456, "structure_is_from": "the Materials Project"}, {"formula": "NiSi2", "space_group": "Fm-3m", "share_of_atoms": 0.3, "formation_energy_eV_per_atom": -0.351, "structure_is_from": "the Materials Project"}], "energy_above_that_mixture_meV_per_atom": 92}, "structure": {"cell": {"a": 6.09, "b": 10.008, "c": 6.106}, "sites": [["Ba", "4c", 0, 0.2373, 0.25], ["Ni", "4c", 0, 0.6151, 0.25], ["Si", "4c", 0, 0.8736, 0.25], ["Si", "8e", 0.2827, 0, 0]], "relaxed_in": "r²SCAN", "before_relaxation": {"source": "a calculated one from the Alexandria database", "space_group": "Cmcm", "cell": {"a": 6.149, "b": 10.006, "c": 6.126}, "sites": [["Ba", "4c", 0, 0.239, 0.25], ["Ni", "4c", 0, 0.6156, 0.25], ["Si", "4c", 0, 0.8725, 0.25], ["Si", "8e", 0.2784, 0, 0]]}}, "notes_on_the_results": {"notes": ["Another structure of this formula, one built by analogy with a form of BaPdSi₃, in space group I4mm, lies 15 meV per atom above the crystal.", "No lower state came from starting with parallel or opposed spins."]}, "run_times": {"relaxation_and_ground_state": ["The learned potential PET-OMat, first guess at the structure, which DFT may not use (10 atoms): 9 s on 4 vCPUs (AMD EPYC).", "r²SCAN single point, 8 runs (10 atoms): from 8 s (180 k-points, light settings) to 16 s (180 k-points, spin-polarised, light settings) on 4 vCPUs, summing to 97 s.", "r²SCAN single point, 4 runs (20 atoms, spin-polarised, light settings): from 5 s (90 k-points) to 13 s (108 k-points) on 16 vCPUs, summing to 40 s.", "r²SCAN relaxation (10 atoms, 192 k-points, 5 steps): 6 s on 16 vCPUs (AMD EPYC).", "r²SCAN single point with band energies (10 atoms, 240 k-points, bands at 250 k-points): 8 s on 16 vCPUs (AMD EPYC).", "Together these used 21 vCPU-minutes."]}}